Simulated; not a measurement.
{"formula": "Ba2AuAl6Si4", "space_group": "R-3m", "property": "optical response and colour of a metal", "method": {"name": "r²SCAN", "program": "dft", "known_error": "In our tests on 21 metals, its reflectance near 633 nm missed the measured one by 4 percentage points in the median, but by 19 to 28 in copper, TiN and AuAl₂, and in an earlier test by 38 in VN."}, "notes": ["The spectrum is that of independent particles, without local fields or spin–orbit coupling. The free electrons' damping isn't calculated, but taken as 0.1 eV. The transitions between bands are smeared by 0.1 eV, and their lifetimes, which would smooth peaks and dips, are left out.", "A reflectance is a flat surface's at normal incidence, and the colour is that of its mirror reflection in daylight. They and ε are means over polarisations. The film is free-standing and has that mean ε, and the sunlight is AM1.5G. The sphere is far smaller than the wavelength, and a value for a range is a mean over photon energy. The dip is the lowest clear local minimum from 390 to 750 nm, and its place is only rough.", "The lowest plasmon is taken as the first energy at which ε₁ rises through zero with an ε₂ under 2, or under 5 if that zero is sharp. The strongest peak of energy loss can lie far higher. Over 8 eV ε₁ often grazes zero, so the plasmon can be many eV wide, and another zero could have counted. Its energy hasn't been tested against measurement."], "structure": {"cell": {"a": 4.226, "c": 57.499}, "sites": [["Ba", "6c", 0, 0, 0.4321], ["Au", "3a", 0, 0, 0], ["Al", "6c", 0, 0, 0.0458], ["Al", "6c", 0, 0, 0.183], ["Al", "6c", 0, 0, 0.318], ["Si", "6c", 0, 0, 0.1379], ["Si", "6c", 0, 0, 0.2739]], "relaxed_in": "r²SCAN", "starting_structure": "a calculated one, made by putting other elements into a structure from the Materials Project or the Crystallography Open Database and relaxing it with the learned potential PET-OMat"}, "values": {"unscreened_plasma_energy_of_free_electrons_eV": 2.25, "least_unscreened_plasma_energy_over_polarisations_eV": 1.53, "polarisation_of_plasmon_and_onset": "across c", "lowest_plasmon_eV": 12.58, "interband_onset_eV": null, "reflectance_percent": {"450 nm": 47, "550 nm": 43, "633 nm": 42, "650 nm": 41}, "permittivity_at_633_nm": {"ε1": 14, "ε2": 13}, "dip_in_reflectance": {"wavelength_nm": 720, "reflectance_percent": 38}, "interband_ε2": {"0.5 eV": 15, "0.75 eV": 15, "1 eV": 14, "1.25 eV": 14, "1.5 eV": 12, "2 eV": 13, "3 eV": 15, "5 eV": 8.2}, "colour_CIELAB": {"L*": 71, "a*": 1, "b*": -3, "C*": 4}, "sunlight_absorbed_by_an_opaque_piece_percent": 57, "daylight_through_a_10_nm_film_percent": 29, "width_of_hyperbolic_range_eV": 0.0, "absorption_of_a_small_sphere_in_water_um2_per_um3": {"400 to 700 nm": 9.2, "700 to 1350 nm": 5.1}, "mean_interband_ε2_from_800_to_2500_nm": 14}, "ground_state": {"method": "r²SCAN", "program": "dft", "energy_above_hull_meV_per_atom": 17, "magnetic_order": "none"}, "notes_on_the_results": {"notes": ["The free electrons' plasma energy is 2.25 eV (2.5 across c and 1.5 along c). The plasmon is given for light polarised across c, where the crystal conducts best. That polarisation's ε₁ first rises through zero at 0.55 eV, but with an ε₂ of 26 that is too damped to count as a plasmon. The lowest zero that is sharp, or has little loss, is the plasmon at 12.58 eV.", "Up to 8 eV, the mean ε₂ of the transitions between bands has local peaks of 19 at 2.8 eV and 24 at 4.0 eV. For light polarised across c, the ε₂ of the transitions between bands is already over 1 at 0.3 eV, the lowest energy that is looked at, so no onset is given. A clear window, in which it stays under 1 just above the plasmon, is looked for only where the plasmon lies under 5 eV.", "At 633 nm, depending on the polarisation, it reflects 40% across c and 45% along c, a contrast of 5 points.", "The absorption of a small sphere of it in water has no strong, clear peak between 0.5 and 5 eV, but rises to 50 μm² per μm³ by 5 eV. The sphere's plasmon needs ε₁ near −3.5 and a small ε₂.", "From 0.3 eV, the lowest energy that is looked at, to 0.54 eV, ε₁ is negative for one polarisation and positive for another, and that is the widest of several such stretches. But to count as hyperbolic it has to be larger in size than ε₂ in both, and no such range is 0.05 eV wide. Within that stretch it comes nearest at 0.35 eV, where ε is −29 + 39i across c and 8.1 + 10i along c."]}, "run_times": {"this_property": ["r²SCAN single point with independent-particle optics (13 atoms, 200 k-points, 132 bands, k·p interpolation between the k-points): 79 s on 4 vCPUs (AMD EPYC)."]}}